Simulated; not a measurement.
{"formula": "C7H6Cl3NO3", "space_group": "P2_12_12_1", "property": "relaxed structure and formation energy", "method": {"name": "r²SCAN+rVV10", "program": "dft", "known_error": "On molecular and organic crystals with hydrogen in our tests, none with a Hubbard U, it put 14 formation energies 0.1 eV per atom below their measured enthalpies, and made volumes 5% too small, on average. Its competing phases and elements may have used any of our builds. Put on one zero, their energies agreed within 0.13 meV per atom in nine of ten, but about one magnetic run in fifty ended in another state."}, "notes": ["A learned potential took the relaxation's first steps, and DFT finished it. No distortion of lower symmetry was looked for, except any that an order of spins or orbitals brings, so the crystal may be unstable against one.", "The hull is built from a list of measured and predicted phases of these elements, in the same method. Most of those were relaxed by a learned potential and then loosely by DFT, which in a few left the potential's cell as it was.", "The formation energy leaves out zero-point energy, which matters with so much hydrogen.", "The cohesive energy is relative to free atoms, and not to free molecules.", "An organic compound can lie far above the hull and still keep, since its bonds change only over high barriers.", "The groups are judged by their atoms' distances, and leave out bonds to metals.", "A label such as C1 counts that element's sites, in the structure's order.", "The formation energy is relative to graphite, H₂ molecules, O₂ molecules, N₂ molecules and Cl₂ molecules.", "Our list of phases has no other structure of this formula, so none was compared.", "In a crystal of molecules, the gap in r²SCAN+rVV10 was typically 35 to 45% narrower than by G₀W₀ in our tests."], "values": {"formation_energy_eV_per_atom": -0.391, "energy_above_hull_meV_per_atom": 260, "cohesive_energy_eV_per_atom": 4.65, "band_gap_eV": 4.11, "gap_is_direct": false, "least_direct_gap_eV": 4.28, "density_g_per_cm3": 1.89, "volume_Å3_per_atom": 11.38, "magnetic_order": "none", "covalent_groups_of_non_metals_per_formula_unit": {"C7H6Cl3NO3": 1}, "dimensions_of_bonding": 0, "is_polar": false, "nearest_neighbours_Å": {"C–H": 1.09, "C–O": 1.2, "C–N": 1.39, "C–C": 1.51, "C–Cl": 1.77}, "neighbours": {"C1 and C7": "2 H at 1.09 Å (107 to 109° apart) and 2 C at 1.51 to 1.54 Å (C–C–C 102 to 104°)", "C2": "1 O at 1.21 Å, 1 N at 1.39 Å and 1 C at 1.51 Å", "C3": "1 H at 1.09 Å, 1 O at 1.42 Å, 1 N at 1.43 Å and 1 C at 1.55 Å", "C4": "1 C at 1.55 Å and 3 Cl (1 at 1.77 and 2 at 1.78 Å)", "C5": "2 O at 1.20 and 1.36 Å (121° apart) and 1 C at 1.51 Å", "C6": "1 H at 1.10 Å, 1 N at 1.45 Å and 2 C at 1.51 and 1.54 Å", "H1, H2, H3, H4, H5 and H6": "1 C at 1.09 to 1.10 Å", "O1": "2 C at 1.36 and 1.42 Å (111° apart)", "O2 and O3": "1 C at 1.20 to 1.21 Å", "N": "3 C (1 at 1.39, 1 at 1.43 and 1 at 1.45 Å)", "Cl1, Cl2 and Cl3": "1 C at 1.77 to 1.78 Å"}, "lowest_mixture_of_other_formulas": [{"formula": "NH4(HCl)3Cl", "space_group": "R3c", "share_of_atoms": 0.4, "formation_energy_eV_per_atom": -0.674, "structure_is_by_analogy": true}, {"formula": "C", "share_of_atoms": 0.275}, {"formula": "CO2", "space_group": "Pa-3", "share_of_atoms": 0.225, "formation_energy_eV_per_atom": -1.384, "structure_is_from": "the Materials Project"}, {"formula": "NH4Cl", "space_group": "P-43m", "share_of_atoms": 0.1, "formation_energy_eV_per_atom": -0.706, "structure_is_from": "the Materials Project"}], "energy_above_that_mixture_meV_per_atom": 260}, "structure": {"cell": {"a": 5.963, "b": 10.046, "c": 15.196}, "sites": [["C", "4a", 0.0426, 0.1103, 0.4992], ["C", "4a", 0.1307, 0.5551, 0.0634], ["C", "4a", 0.137, 0.3457, 0.1478], ["C", "4a", 0.1489, 0.3409, 0.2494], ["C", "4a", 0.182, 0.7737, 0.4214], ["C", "4a", 0.1951, 0.9236, 0.4208], ["C", "4a", 0.2122, 0.9965, 0.51], ["H", "4a", 0.0367, 0.6419, 0.9398], ["H", "4a", 0.119, 0.1986, 0.4695], ["H", "4a", 0.1609, 0.9308, 0.5633], ["H", "4a", 0.1175, 0.9698, 0.0217], ["H", "4a", 0.167, 0.0464, 0.8774], ["H", "4a", 0.1914, 0.6597, 0.6225], ["O", "4a", 0.0116, 0.2339, 0.1181], ["O", "4a", 0.1725, 0.4164, 0.5709], ["O", "4a", 0.1846, 0.3055, 0.949], ["N", "4a", 0.0231, 0.4603, 0.1145], ["Cl", "4a", 0.1249, 0.8322, 0.2051], ["Cl", "4a", 0.1926, 0.8019, 0.7803], ["Cl", "4a", 0.2127, 0.514, 0.7866]], "relaxed_in": "r²SCAN+rVV10", "before_relaxation": {"source": "a measured one from the Crystallography Open Database", "space_group": "P2_12_12_1", "cell": {"a": 6.048, "b": 10.174, "c": 15.579}, "sites": [["C", "4a", 0.0262, 0.1078, 0.4987], ["C", "4a", 0.1429, 0.5551, 0.0641], ["C", "4a", 0.146, 0.3508, 0.149], ["C", "4a", 0.151, 0.3475, 0.2481], ["C", "4a", 0.1657, 0.7776, 0.421], ["C", "4a", 0.1804, 0.9263, 0.4203], ["C", "4a", 0.1938, 0.9961, 0.5084], ["H", "4a", 0.0429, 0.6357, 0.9467], ["H", "4a", 0.1002, 0.1859, 0.4736], ["H", "4a", 0.1486, 0.9344, 0.5533], ["H", "4a", 0.1612, 0.9681, 0.0172], ["H", "4a", 0.1979, 0.0455, 0.8819], ["H", "4a", 0.2008, 0.6531, 0.6278], ["O", "4a", 0.0239, 0.2391, 0.1195], ["O", "4a", 0.1642, 0.4169, 0.5719], ["O", "4a", 0.2061, 0.3006, 0.9486], ["N", "4a", 0.0335, 0.4637, 0.1152], ["Cl", "4a", 0.119, 0.8417, 0.2094], ["Cl", "4a", 0.1981, 0.7926, 0.7816], ["Cl", "4a", 0.2116, 0.5101, 0.7842]]}}, "measured": ["Measured at 190 K: a = 6.048 Å, b = 10.174 Å and c = 15.579 Å (Punzo et al., Acta Crystallographica E, 2005; COD 2204968). The relaxed volume is 5.0% smaller. In the measured cell, the relaxed fractional coordinates put every atom but H within 0.14 Å of its measured place, and every H within 0.28 Å. A measured place of H is often rough, above all where it was found with X-rays, which hardly see H and put it too near the atom that it is bonded to."], "notes_on_the_results": {"notes": ["Its volume ends 5% smaller than in the measured structure from which it began. The calculation leaves out thermal and zero-point expansion.", "The strongest bonds, judged by their lengths, form separate C₇H₆O₃NCl₃ groups, and the shortest contact between those is H–O at 2.29 Å. Between atoms other than H it is O–O at 2.86 Å.", "No moments survive from a start with parallel spins.", "The band gap is indirect, from the zone-boundary point k = (0, 0.5, 0) to the zone-boundary point k = (0.5, 0, 0). The least direct gap lies at a point near k = (0.21, 0, 0). Here k is in the reciprocal axes of the conventional cell."]}, "run_times": {"relaxation_and_ground_state": ["The learned potential PET-MAD, first guess at the structure, which DFT may not use (80 atoms): 24 s on 4 vCPUs (AMD EPYC).", "r²SCAN+rVV10 single point (80 atoms, 12 k-points, spin-polarised): 28 s on 16 vCPUs (Intel Xeon).", "r²SCAN+rVV10 relaxation, 2 runs (80 atoms): 21 s (48 k-points, 2 steps) and 88 s (12 k-points, 13 steps) on 16 vCPUs.", "r²SCAN+rVV10 single point with band energies, 2 runs (80 atoms, 12 k-points): 43 s (bands at 29 k-points) and 59 s (bands at 40 k-points) on 16 vCPUs (Intel Xeon).", "Together these used 65 vCPU-minutes."]}}